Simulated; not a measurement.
{"formula": "TbB3O6", "space_group": "C2/c", "property": "orbital make-up of the electronic states", "method": {"name": "r²SCAN, with Löwdin's projections of the states", "program": "our DFT code", "known_error": "In our tests on 61 crystals, our DFT code and VASP agreed within 0.05 eV on a centre and 1 point on a share nine times in ten, but another choice of orbitals often changes a share by 10 to 60% of itself, and typically moves a centre by 0.1 eV, or by 0.3 for an early metal's d and 0.7 for a metal's p."}, "notes": ["Our DFT code projects the states on free atoms' orbitals, made orthogonal by Löwdin's method, and our own script averages over energy, so counts and shares are approximate.", "A shell's centre is the mean energy of the middle 80% of its filled states, over all its element's atoms, and its marks are the means around their 10% and 90% points. Its count includes its share of the bonds, so a formally empty shell has one too.", "What a shell has below the lowest energy that is counted, as in the 2s bands of N, O and F, is left out, so its count can be short.", "Energies are from the valence-band top, and states are counted down to −12 eV. A shell may have gaps between its marks, so its centre is a mean and needn't be a level. Weight in a distant band can pull a mark far out, and the centre too.", "The shares of the highest filled and the lowest empty state are means over any states that are degenerate with them. Those within 0.3 eV can differ, since a flatter band nearby can outweigh that state.", "The rest of the states lies in shells that aren't named, such as most elements' outer s, or in no orbital, as between the atoms. Most metals' empty p shells aren't projected on, so their neighbours' counts and shares take in part of that weight.", "The d shell of Tb is wide enough to take in part of the neighbours' states, so its weight in the filled states can be too high.", "The remaining notes are on the crystal's structure and ground state.", "A real form can lie above another if it is made at high pressure or temperature. DFT can also misrank two forms, as r²SCAN puts rutile above anatase, and hcp Co above bcc.", "Tb is calculated as trivalent, with its 4f electrons held in the core, so their moment and levels are left out. Its PAW file is pslibrary's, regenerated with an added f projector that was set by agreement with VASP.", "Tb's filled 4f level can really lie above the anions' bands, and narrow the gap greatly.", "The gap in r²SCAN is usually too narrow, unless a real 4f level lies inside it."], "caution": "The crystal's structure or ground state is in some doubt; see the notes after the results.", "structure": {"cell": {"a": 9.613, "b": 7.992, "c": 6.178, "beta": 126.03}, "sites": [["Tb", "4e", 0, 0.2019, 0.25], ["B", "4e", 0, 0.7799, 0.25], ["B", "8f", 0.225, 0.4367, 0.0898], ["O", "8f", 0.1011, 0.3135, 0.997], ["O", "8f", 0.1045, 0.1094, 0.7055], ["O", "8f", 0.2005, 0.4061, 0.5061]], "relaxed_in": "r²SCAN", "starting_structure": "a measured one from the Crystallography Open Database"}, "values": {"filled_shells": {"Tb 5d": {"electrons_per_atom": 1.1, "centre_eV": -3.19, "lower_mark_eV": -5.9, "upper_mark_eV": -1.1}, "B 2p": {"electrons_per_atom": 1.1, "centre_eV": -5.48, "lower_mark_eV": -8.4, "upper_mark_eV": -2.4}, "O 2p": {"electrons_per_atom": 4.9, "centre_eV": -3.23, "lower_mark_eV": -7.4, "upper_mark_eV": -0.8}}, "shares_within_0.3_eV_of_the_valence_band_top_percent": {"O 2p": 97, "Tb 5d": 1, "B 2p": 1, "the rest": 1}, "shares_within_0.3_eV_of_the_conduction_band_bottom_percent": {"Tb 5d": 47, "B 2p": 38, "O 2p": 8, "the rest": 7}, "shares_of_the_highest_filled_state_percent": {"O 2p": 98, "the rest": 1}, "shares_of_the_lowest_empty_state_percent": {"Tb 5d": 56, "B 2p": 33, "O 2p": 5, "the rest": 6}}, "ground_state": {"method": "r²SCAN", "program": "our DFT code", "energy_above_hull_meV_per_atom": 25, "magnetic_order_without_4f_moments": "none"}, "notes_on_the_results": {"notes": ["The remaining notes are on the crystal's structure and ground state.", "The crystal lies 25 meV per atom above another structure of this formula, one from the Materials Project in space group Pnma."]}, "run_times": {"this_property": ["Our DFT code, r²SCAN single point with density of states (20 atoms, 5×5×5 k-mesh, 1,100-point k-mesh for the density of states): 27 s on 16 vCPUs (AMD EPYC)."]}}